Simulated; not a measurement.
{"material": "ErPt₂ on 3C-SiC(110)", "family": "contacts to silicon carbide", "design": {"semiconductor": "3C-SiC", "face": "(110)", "contact": "ErPt2"}, "name": "ErPt₂ on 3C-SiC(110)", "semiconductor": "3C-SiC", "semiconductor_face": "(110)", "contact": "ErPt2", "contact_structure": "relaxed from COD 1524291", "contact_space_group": "Fd-3m", "spin": "none, so any magnetic order is left out", "terminating_element": null, "segregated_element": null, "method": "Periodic cells of alternating semiconductor and contact, each with two interfaces and its own orientation of the contact, which takes the strain. The learned potential PET-MAD chose each cell's endings and arrangement. Our DFT code then relaxed all but the semiconductor's middle in r²SCAN (PAW, 480 eV). A barrier joins r²SCAN's Fermi level to the bulk's HSE06 band edges through the electrostatic potential in that middle, with spin–orbit coupling in the valence edge. It and the interface energy are means of the cell's two interfaces. The interface energy is against the bulk semiconductor and the strained contact, whose strain energy is the learned potential's, at the chemical potentials given, which are in the middle of any range that is left free, and against the pure element for any added atoms. That with no reservoir has each cell at the potentials that favour it least, of those that the two crystals allow. A relaxation has settled once its forces are under 0.12 eV/Å and the next step promises under 0.03 eV, or once they are under 0.35 eV/Å and two steps have gained under 0.03 eV.", "check_against_measurements": {"summary": "This method failed its comparison with measurements on such contacts. Against 8 published barriers of cleanly laid or reacted contacts on bare 6H-SiC, it was 0.39 eV off (root mean square), and 0.18 eV too high on average. Seven more, on oxygen-covered 3C-SiC, were 0.71 eV too low. Over all 15, the difference between two contacts was 0.51 eV off, which is worse than the 0.41 eV of predicting none, and had the right sign in only 12 of 23 pairs that differ by 0.2 eV or more. Most compounds, and interface energies, are unchecked. The calculated gaps are 0.11 to 0.14 eV under the measured ones in Hara's thesis (Kyoto University). So these values are this method's, and aren't known to be a real contact's.", "properties": {}}, "known_limit": "Where our DFT code holds a lanthanide's 4f shell in the core, it uses pslibrary's PAW files with an added f projector. That projector was set by agreement with VASP, so a repeat in VASP isn't wholly independent.", "notes": ["with one cell, the barrier is that of the arrangement found, and another search could give a different one", "the 4f electrons of Er are held in the core, as for a trivalent atom", "every interface is clean and at 0 K; the search lets the outer 3 to 4 Å of each crystal mix, which for a reactive metal can take up most or all of the contact, as that may be only 11 Å thick", "the search is short and can miss the lowest arrangement, and the barriers have no image lowering or band bending", "the k-mesh is shifted to leave out the zone's centre, so states at a band's very edge aren't sampled; a negative barrier means that the Fermi level lies in the band, and its size is rough", "VASP supplied the band edges' small steps from the k-mesh to the true extrema, and the spin–orbit shift", "the learned potential was given Y in place of Er"], "electron_barrier_eV": 0.58, "hole_barrier_eV": 1.64, "hse06_band_gap_eV": 2.22, "interface_energy_J_per_m2": 1.62, "interface_energy_with_no_reservoir_J_per_m2": 2.63, "values_are": "means over the cells", "cells_without_a_result": 0, "barrier_standard_error_eV": 0.27, "barrier_standard_error_is": "from the 0.27 eV by which such a contact's cells usually scatter", "chemical_potentials_against_the_elements_eV": {"Si": -0.36, "C": -0.36, "Er": -1.82, "Pt": -0.91}, "cells": [{"contact_face": "(110)", "contact_strains_percent": [-0.8, -0.8], "area_angstrom2": 40.2, "formula": "C39Er10Pt24Si43", "electron_barrier_eV": 0.58, "hole_barrier_eV": 1.64, "interface_energy_J_per_m2": 1.62, "k_mesh": [6, 4, 1], "largest_force_eV_per_angstrom": 0.084, "relaxation_settled": true, "thickest_mixed_layer_angstrom": 0.6, "contact_atoms": 34, "contact_atoms_over_3.6_angstrom_from_the_semiconductors": 24, "structure_from_the_learned_potential": {"lattice_angstrom": [[3.079, 4.354, 0.0], [-6.157, 4.354, 0.0], [-1.016, -1.834, 37.878]], "species": ["Pt", "Pt", "Pt", "Er", "Pt", "Pt", "Er", "Pt", "Si", "Pt", "Si", "Si", "C", "C", "Si", "Si", "C", "C", "Si", "Si", "C", "C", "Si", "Si", "C", "C", "Si", "Si", "C", "Si", "C", "Si", "C", "Si", "C", "Si", "C", "Si", "C", "Si", "C", "Si", "C", "Si", "C", "Si", "C", "Si", "C", "Si", "C", "Si", "C", "Si", "C", "Si", "C", "Si", "C", "Si", "C", "Si", "C", "Si", "C", "Si", "C", "Si", "C", "Si", "C", "Si", "C", "Si", "C", "C", "Si", "Si", "Si", "C", "C", "Si", "C", "C", "C", "Si", "Si", "Si", "Si", "Si", "C", "Pt", "Pt", "Pt", "Er", "Er", "Pt", "Pt", "Pt", "Pt", "Er", "Er", "Pt", "Pt", "Pt", "Pt", "Er", "Er", "Pt", "Pt", "Pt", "Pt", "Er", "Er", "Pt", "Pt"], "cartesian_positions_angstrom": [[-3.849, 3.515, -15.001], [0.883, 3.554, -15.009], [-4.735, 5.606, -13.628], [-1.402, 5.015, -13.649], [-3.003, 7.575, -13.507], [-3.567, 3.445, -12.308], [-1.354, 1.675, -12.269], [0.6, 3.511, -12.272], [-2.313, 6.73, -11.243], [-4.618, 5.769, -10.717], [-2.968, 4.185, -10.141], [0.024, 4.387, -10.124], [-1.573, 5.437, -10.015], [1.572, 5.393, -9.97], [-3.154, 8.582, -9.929], [-1.517, 2.148, -8.502], [-3.083, 3.23, -8.512], [-0.028, 3.298, -8.515], [1.521, 2.224, -8.487], [-1.54, 6.496, -8.451], [-3.056, 7.6, -8.359], [-4.62, 5.447, -6.955], [-3.081, 4.346, -6.963], [0.002, 4.351, -6.945], [-1.54, 1.094, -6.921], [-1.538, 5.424, -6.919], [-0.002, 0.014, -6.889], [-1.54, 6.526, -5.386], [-3.085, 3.269, -5.404], [-4.616, 6.533, -5.393], [-3.076, 7.618, -5.369], [-1.543, 2.18, -5.391], [0.001, 3.264, -5.397], [-3.079, 4.354, -3.848], [-1.539, 5.442, -3.848], [-6.157, 4.354, -3.848], [-4.618, 5.442, -3.848], [0.0, 4.354, -3.848], [-1.539, 1.088, -3.848], [-1.539, 6.531, -2.309], [-3.079, 3.265, -2.309], [-4.618, 6.531, -2.309], [-3.079, 7.619, -2.309], [-1.539, 2.177, -2.309], [0.0, 3.265, -2.309], [-3.079, 4.354, -0.77], [-1.539, 5.442, -0.77], [-6.157, 4.354, -0.77], [-4.618, 5.442, -0.77], [0.0, 4.354, -0.77], [-1.539, 1.088, -0.77], [-1.539, 6.531, 0.77], [-3.079, 3.265, 0.77], [-4.618, 6.531, 0.77], [-3.079, 7.619, 0.77], [-1.539, 2.177, 0.77], [0.0, 3.265, 0.77], [-3.079, 4.354, 2.309], [-1.539, 5.442, 2.309], [-6.157, 4.354, 2.309], [-4.618, 5.442, 2.309], [0.0, 4.354, 2.309], [-1.539, 1.088, 2.309], [-1.539, 6.531, 3.848], [-3.079, 3.265, 3.848], [-4.618, 6.531, 3.848], [-3.079, 7.619, 3.848], [-1.539, 2.177, 3.848], [0.0, 3.265, 3.848], [-3.077, 4.355, 5.395], [-1.537, 5.449, 5.396], [-6.156, 4.345, 5.406], [-4.617, 5.435, 5.39], [-0.001, 4.359, 5.372], [-1.541, 1.084, 5.382], [0.0, 3.247, 6.882], [-1.556, 2.181, 6.909], [1.536, 2.162, 6.929], [-1.518, 6.532, 6.95], [-3.082, 3.296, 6.951], [-3.076, 7.598, 6.969], [0.02, 4.273, 8.435], [-1.54, 1.071, 8.44], [-1.502, 5.413, 8.489], [-4.655, 5.461, 8.503], [3.063, 4.34, 8.524], [-3.074, 4.383, 8.541], [-1.428, 2.248, 9.895], [1.164, 2.331, 9.929], [-1.319, 6.451, 10.041], [-2.956, 3.274, 9.996], [-3.17, 7.803, 10.721], [-0.208, 1.717, 11.798], [-1.626, 5.895, 12.248], [-2.762, 3.459, 12.397], [0.622, 4.333, 13.026], [-4.114, 6.064, 13.454], [-2.589, 8.256, 13.454], [-0.439, 1.83, 14.528], [-1.808, 6.098, 14.886], [-3.954, 4.351, 15.925], [2.059, 3.35, 16.037], [0.55, 6.045, 16.172], [-0.976, 3.878, 16.142], [-0.108, 1.635, 17.302], [-1.734, 6.012, 17.556], [0.597, 4.375, 18.837], [-2.558, 3.346, 18.809], [-4.078, 6.042, 18.835], [-2.55, 8.226, 18.793], [-1.812, 6.11, 20.221], [-0.284, 1.704, 20.1], [-4.118, 4.444, 21.553], [1.906, 3.46, 21.857], [0.52, 6.105, 21.532], [-1.008, 3.9, 21.475]]}, "structure_relaxed_in_r2scan": {"lattice_angstrom": [[3.079, 4.354, 0.0], [-6.157, 4.354, 0.0], [-0.962, -1.769, 37.749]], "species": ["Pt", "Pt", "Pt", "Er", "Pt", "Pt", "Er", "Pt", "Si", "Pt", "Si", "Si", "C", "C", "Si", "Si", "C", "C", "Si", "Si", "C", "C", "Si", "Si", "C", "C", "Si", "Si", "C", "Si", "C", "Si", "C", "Si", "C", "Si", "C", "Si", "C", "Si", "C", "Si", "C", "Si", "C", "Si", "C", "Si", "C", "Si", "C", "Si", "C", "Si", "C", "Si", "C", "Si", "C", "Si", "C", "Si", "C", "Si", "C", "Si", "C", "Si", "C", "Si", "C", "Si", "C", "Si", "C", "C", "Si", "Si", "Si", "C", "C", "Si", "C", "C", "C", "Si", "Si", "Si", "Si", "Si", "C", "Pt", "Pt", "Pt", "Er", "Er", "Pt", "Pt", "Pt", "Pt", "Er", "Er", "Pt", "Pt", "Pt", "Pt", "Er", "Er", "Pt", "Pt", "Pt", "Pt", "Er", "Er", "Pt", "Pt"], "cartesian_positions_angstrom": [[-3.92, 3.351, -14.903], [0.884, 3.445, -15.055], [-4.963, 5.454, -13.652], [-1.436, 4.91, -13.716], [-3.101, 7.312, -13.443], [-3.57, 3.458, -12.263], [-1.435, 1.648, -12.259], [0.539, 3.465, -12.315], [-2.313, 6.699, -11.264], [-4.648, 5.781, -10.678], [-2.974, 4.206, -10.117], [0.02, 4.384, -10.153], [-1.574, 5.448, -10.0], [1.588, 5.396, -9.987], [-3.154, 8.564, -9.938], [-1.51, 2.152, -8.506], [-3.076, 3.233, -8.503], [-0.024, 3.304, -8.516], [1.522, 2.229, -8.468], [-1.531, 6.5, -8.438], [-3.049, 7.601, -8.364], [-4.615, 5.448, -6.952], [-3.074, 4.346, -6.956], [0.005, 4.36, -6.944], [-1.533, 1.096, -6.926], [-1.535, 5.429, -6.912], [0.003, 0.016, -6.887], [-1.537, 6.529, -5.384], [-3.082, 3.269, -5.399], [-4.613, 6.536, -5.391], [-3.074, 7.62, -5.37], [-1.539, 2.18, -5.393], [0.005, 3.266, -5.398], [-3.079, 4.354, -3.848], [-1.539, 5.442, -3.848], [-6.157, 4.354, -3.848], [-4.618, 5.442, -3.848], [0.0, 4.354, -3.848], [-1.539, 1.088, -3.848], [-1.539, 6.531, -2.309], [-3.079, 3.265, -2.309], [-4.618, 6.531, -2.309], [-3.079, 7.619, -2.309], [-1.539, 2.177, -2.309], [0.0, 3.265, -2.309], [-3.079, 4.354, -0.77], [-1.539, 5.442, -0.77], [-6.157, 4.354, -0.77], [-4.618, 5.442, -0.77], [0.0, 4.354, -0.77], [-1.539, 1.088, -0.77], [-1.539, 6.531, 0.77], [-3.079, 3.265, 0.77], [-4.618, 6.531, 0.77], [-3.079, 7.619, 0.77], [-1.539, 2.177, 0.77], [0.0, 3.265, 0.77], [-3.079, 4.354, 2.309], [-1.539, 5.442, 2.309], [-6.157, 4.354, 2.309], [-4.618, 5.442, 2.309], [0.0, 4.354, 2.309], [-1.539, 1.088, 2.309], [-1.539, 6.531, 3.848], [-3.079, 3.265, 3.848], [-4.618, 6.531, 3.848], [-3.079, 7.619, 3.848], [-1.539, 2.177, 3.848], [0.0, 3.265, 3.848], [-3.076, 4.357, 5.395], [-1.535, 5.449, 5.397], [-6.154, 4.347, 5.406], [-4.616, 5.437, 5.388], [-0.001, 4.358, 5.373], [-1.541, 1.086, 5.386], [0.005, 3.251, 6.879], [-1.554, 2.192, 6.908], [1.539, 2.163, 6.925], [-1.516, 6.53, 6.953], [-3.083, 3.299, 6.949], [-3.072, 7.6, 6.968], [0.031, 4.279, 8.44], [-1.534, 1.082, 8.438], [-1.498, 5.409, 8.492], [-4.653, 5.469, 8.504], [3.07, 4.342, 8.519], [-3.073, 4.385, 8.54], [-1.483, 2.21, 9.924], [1.14, 2.335, 9.937], [-1.318, 6.424, 10.057], [-2.973, 3.275, 9.999], [-3.166, 7.787, 10.704], [-0.239, 1.714, 11.794], [-1.676, 5.864, 12.262], [-2.8, 3.425, 12.362], [0.562, 4.296, 13.04], [-4.153, 6.031, 13.489], [-2.641, 8.233, 13.424], [-0.585, 1.775, 14.444], [-1.802, 6.129, 14.893], [-3.933, 4.387, 15.871], [2.09, 3.372, 15.973], [0.526, 6.14, 16.269], [-0.862, 3.881, 16.028], [-0.021, 1.601, 17.142], [-1.812, 5.866, 17.561], [0.558, 4.346, 18.744], [-2.592, 3.307, 18.752], [-4.126, 6.163, 18.872], [-2.429, 8.228, 18.649], [-1.843, 6.15, 20.214], [-0.42, 1.616, 19.92], [-4.115, 4.455, 21.428], [1.889, 3.45, 21.724], [0.486, 6.085, 21.49], [-1.007, 3.858, 21.301]]}}], "notes_on_the_results": {"notes": ["the search could add or remove atoms at the chemical potentials given, as if from a reservoir, and the interface energy includes what that gained; had the two crystals been their only source, with pure elements left over, the same cells would give 2.63 J/m², or less if those elements reacted in turn"]}, "run_times": ["structure search with the learned potential PET-MAD (116 atoms): 552 s on 16 vCPUs (AMD EPYC).", "r²SCAN relaxation in our DFT code (116 atoms): 167 s on 16 vCPUs (Intel Xeon).", "r²SCAN single point in our DFT code (116 atoms): 494 s on 16 vCPUs (Intel Xeon)."]}